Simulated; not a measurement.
{"material": "amorphous Si₆₉B₃₁ oxynitride with 34% N", "family": "silicate glasses and oxynitrides", "design": {"base": "Si", "second": "B", "second_percent": 31, "third": null, "third_percent": 0, "fourth": null, "fourth_percent": 0, "nitrogen": 34}, "nominal_atomic_percent": {"B": 12.03, "N": 20.81, "O": 40.39, "Si": 26.78}, "method": "The learned potential PET-MAD-S 1.6 cooled 6 melts of about 100 atoms (starting temperature 4200 to 4500 K) at 110 to 120 K/ps, with its pressure corrected to DFT's, to 45% of their starting temperature, and then to 300 K in a few ps. r²SCAN+rVV10 then relaxed each glass's atoms and volume at 0 K. Springs kept the hot anions from pairing. So fast a quench leaves more disorder than a real glass has, and the composition may really crystallise or unmix. VASP then calculated the cells in r²SCAN+rVV10 at one k-point, without spin. A cell counts as relaxed if no force is over 0.15 eV/Å. A learned potential proposes how the ions follow a strain or a field, and directions in which it slides are pinned. That can leave one cell's modulus a fifth too high. The moduli are Voigt's averages, an upper bound. Neighbours are counted within 1.32 times the cation's usual distance to its three nearest anions, and their means are over the cations. The mean bond length averages each kind of bond's median. The formation energy is from the elements' crystals and molecules, whose runs had their own cutoff and k-meshes, with no correction. The electrons' responses are plain r²SCAN's. The spectrum is of independent electrons on a finer mesh, with the empty bands raised by HSE06's shift. Tauc's line is fitted where α is 30,000 to 200,000 per cm, and no gap is given where it ends well below the cells' lowest transitions. The index is at 633 nm, from ε∞ in a finite field, with that spectrum's dispersion.", "check_against_measurements": {"summary": "Against measurements on dense films and bulk glasses of oxides and oxynitrides, this method's mean error, and its root-mean-square error in a change, were: density 1% low and 5% (45 cases); Young's modulus 18% low and 21% (29 cases); index 1% high and 3% (34 cases); dielectric constant κ 3% low and 37% (76 cases); Tauc gap 13% low and 23% (31 cases, and 1 with no value). Over amorphous materials of all sorts, they were 1% high and 2% for 50 bond lengths, and 1% high and 13% for 53 coordination numbers. No formation energy or thermal conductivity was compared.", "properties": {"density": {"bar": "met", "least_change_taken_as_resolved": "12%"}, "Young's modulus": {"bar": "missed, with an error in a change of 21% (23% among films), against a bar of 11% and 64% for predicting no change", "least_change_taken_as_resolved": "26%"}, "refractive index": {"bar": "missed, with an error in a change of 4.1% among films, against a bar of 3.5% and 19% for predicting no change", "least_change_taken_as_resolved": "7%"}, "dielectric constant κ": {"bar": "missed, with an error in a change of 37% (45% among films), against a bar of 15% and 90% for predicting no change", "least_change_taken_as_resolved": "57%"}, "Tauc gap": {"bar": "missed, with an error in a change of 23%, against a bar of 9% and 39% for predicting no change", "least_change_taken_as_resolved": "26%"}, "mean bond length": {"bar": "missed, with an error in a change of 2.7% among films, against a bar of 2% and 22% for predicting no change", "least_change_taken_as_resolved": "4%"}, "mean coordination number": {"bar": "missed, with an error in a change of 13% (15% among films), against a bar of 10% and 69% for predicting no change", "least_change_taken_as_resolved": "17%"}}}, "caution": "Some of these results are doubtful; see the notes after them.", "density_g_per_cm3": {"mean": 2.282, "standard_error": 0.06, "cells": 6}, "youngs_modulus_gpa": {"mean": 87.719, "standard_error": 6.291, "cells": 6}, "refractive_index": {"mean": 1.601, "standard_error": 0.02, "cells": 4}, "static_dielectric_constant": {"mean": 4.553, "standard_error": 0.27, "cells": 4}, "tauc_gap_ev": {"mean": 5.824, "standard_error": 0.209, "cells": 4}, "mean_coordination": {"mean": 3.638, "standard_error": 0.015, "cells": 6}, "mean_bond_length_angstrom": {"mean": 1.605, "standard_error": 0.001, "cells": 6}, "formation_energy_ev_per_atom": {"mean": -2.12, "standard_error": 0.01, "cells": 6}, "reuss_lower_bound_on_youngs_modulus_gpa": 78.209, "neighbours": {"B": {"N": {"number": 1.458, "median_distance_angstrom": 1.455}, "O": {"number": 1.389, "median_distance_angstrom": 1.367}}, "N": {"B": {"number": 0.847, "median_distance_angstrom": 1.455}, "Si": {"number": 2.04, "median_distance_angstrom": 1.729}}, "O": {"B": {"number": 0.413, "median_distance_angstrom": 1.367}, "Si": {"number": 1.595, "median_distance_angstrom": 1.625}}, "Si": {"N": {"number": 1.581, "median_distance_angstrom": 1.729}, "O": {"number": 2.412, "median_distance_angstrom": 1.625}}}, "spectrum": {"note": "Near and below the gap it includes the defect states that so fast a quench leaves.", "photon_energy_ev": [4.8, 5.3, 5.8, 6.3, 6.8, 7.3, 7.8, 8.3, 8.8], "epsilon_2": [0.006, 0.015, 0.045, 0.121, 0.254, 0.555, 0.846, 1.19, 1.526]}, "notes_on_the_results": {"known_limit": "Over the 6 cells of amorphous Si₆₉B₃₁ oxynitride with 34% N, 13 of the 72 B atoms have only two neighbours. The learned potential's fast quench often leaves such atoms, so boron's coordination here, and the properties that depend on it, needn't be a real glass's.", "remarks": ["HSE06's highest filled and lowest empty levels at Γ, which may be a defect's, lie 5.64, 3.40, 5.50, 5.06 eV apart in the cells. It puts the six levels on each side of the gap 0.95 eV further apart, on average, than r²SCAN does.", "Tauc's line is fitted to the cells' mean r²SCAN spectrum of independent electrons, raised by that much, where α is 30,000 to 200,000 cm⁻¹. α first reaches 10,000 cm⁻¹ at 5.95 eV and 100,000 cm⁻¹ at 7.30 eV.", "The cells' own indices are 1.608, 1.624, 1.541, 1.632, and those cells' mean density is 2.242 g/cm³."]}, "run_times": ["melt and quench on the learned potential PET-MAD-S 1.6 (with VASP's single points, to correct its pressure), 6 runs (98 to 103 atoms): 4,630 to 6,402 s each on 4 vCPUs (AMD EPYC).", "r²SCAN+rVV10 relaxation in VASP, 6 runs (98 to 103 atoms): 289 to 630 s each on 16 vCPUs (AMD EPYC, Intel Xeon).", "r²SCAN response to a field in VASP, 4 runs (98 to 103 atoms): 534 to 1,646 s each on 16 vCPUs (AMD EPYC, Intel Xeon).", "r²SCAN+rVV10 force constants in VASP, 4 runs (98 to 103 atoms): 433 to 680 s each on 16 vCPUs (AMD EPYC, Intel Xeon).", "r²SCAN+rVV10 elastic constants in VASP, 6 runs (98 to 103 atoms): 564 to 1,562 s each on 16 vCPUs (AMD EPYC).", "HSE06 levels in VASP, 4 runs (98 to 103 atoms): 102 to 145 s each on 16 vCPUs (AMD EPYC, Intel Xeon).", "r²SCAN optical spectrum in VASP, 4 runs (98 to 103 atoms): 369 to 843 s each on 16 vCPUs (AMD EPYC, Intel Xeon).", "r²SCAN response to a field in VASP (again, by damped steps, as the Born charges had missed their sum rule), 2 runs (98 to 103 atoms): 918 to 2,119 s each on 16 vCPUs (AMD EPYC, Intel Xeon)."]}